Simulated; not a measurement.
{"material": "amorphous Sr₀.₈Si₀.₂O₁.₂ on monolayer MoS₂", "family": "amorphous insulators on monolayer channels", "design": {"channel": "MoS2", "host": "Sr", "guest": "Si", "share": 0.2, "nitrogen": 0}, "what": "one cell of amorphous Sr₀.₈Si₀.₂O₁.₂", "formula": "Sr36O54Si9", "method": "Quenched from the melt with the learned potential PET-MAD, which also gave the vibrations, and relaxed with its cell in r²SCAN (our DFT code). The gap with vibrations is from one snapshot, so its difference from the gap at rest is noisy. A gap is at Γ. It passes over one filled level for every 20 anions, and up to as many empty ones that are spread over fewer than ten atoms. Our DFT code is version 0.2.0, and VASP is version 6.6.1, in our patched build r10. PET-MAD gives forces in two ways, as the gradient of its energy and by a quicker direct prediction, which needn't agree with it. This cell was quenched with the gradient, and the glasses in the method's own check against measurements with the direct forces. The optical permittivity is from r²SCAN in VASP.", "check_against_measurements": {"summary": "This method failed its check, against 20 barriers for holes by photoemission on MoS₂ and WS₂ of one or more layers. A change of insulator was 1.31 eV off (root mean square), where 0.5 was allowed and predicting no change gives 1.28. The values were 1.0 eV off, and the worst, one each of TiO₂ and ZnO, 2.5 eV. Three changes of channel on silica were 0.95 eV off, against 0.57. Six conduction edges by internal photoemission were from 0.4 eV too low to 1.4 eV too high. These figures are from before hydrogen was tethered to the anions in the melt. The channel's gap, which the barrier for electrons subtracts, is unchecked, as are the density, the permittivity and the bonds.", "properties": {}}, "caveats": ["By our own rule, a cell is partly crystallised if its cations' strongest Bragg peak is over half a perfect crystal's. Glassy ones have 0.15 to 0.4 of it, and some lie between.", "The hybrid's gaps of these glasses can miss those of real films by about 2 eV either way. Silica's is 9.9 eV against a measured 8.9 (Afanas'ev and Stesmans, 2000)."], "quench_ps": 13.8, "partly_crystallised": false, "density_g_cm3": 4.093, "optical_permittivity_zz": 3.036, "gap_ev": {"r2scan": 2.807, "hse06": 3.776, "dielectric_dependent_pbe0": 5.164, "dielectric_dependent_pbe0_with_vibrations": 5.075}, "cations": {"Si": {"anions_around": 4.0, "median_bond_angstrom": 1.638}, "Sr": {"anions_around": 5.694, "median_bond_angstrom": 2.541}}, "largest_force_left_ev_angstrom": 0.056, "structure_from_learned_potential": {"lattice_angstrom": [[11.985, 0.0, 0.0], [0.0, 11.985, 0.0], [0.0, 0.0, 11.985]], "sites_fractional": [["O", 0.2963, 0.4434, 0.4408], ["Sr", 0.127, 0.3416, 0.365], ["Sr", 0.4923, 0.8061, 0.7233], ["Sr", 0.0517, 0.0658, 0.1983], ["Sr", 0.8248, 0.0769, 0.9737], ["O", 0.0614, 0.8589, 0.5009], ["Sr", 0.3111, 0.8344, 0.1987], ["Sr", 0.1638, 0.8385, 0.7007], ["Si", 0.0064, 0.6379, 0.829], ["Sr", 0.7282, 0.303, 0.8269], ["O", 0.541, 0.464, 0.3094], ["O", 0.2502, 0.9351, 0.4308], ["Sr", 0.232, 0.0543, 0.9247], ["Sr", 0.2344, 0.5098, 0.9158], ["O", 0.0158, 0.039, 0.9322], ["O", 0.7716, 0.2603, 0.0447], ["O", 0.459, 0.0198, 0.5045], ["O", 0.561, 0.1866, 0.7763], ["Sr", 0.1197, 0.0838, 0.5153], ["O", 0.0653, 0.3007, 0.5656], ["Sr", 0.8679, 0.2411, 0.4996], ["Si", 0.356, 0.0249, 0.4167], ["O", 0.4254, 0.6971, 0.2848], ["O", 0.6361, 0.6327, 0.0872], ["O", 0.7166, 0.8199, 0.414], ["Sr", 0.3561, 0.1458, 0.661], ["O", 0.4571, 0.102, 0.9535], ["Sr", 0.9517, 0.3467, 0.0268], ["O", 0.4641, 0.9954, 0.7598], ["Sr", 0.8047, 0.6253, 0.9921], ["O", 0.2527, 0.253, 0.0086], ["O", 0.7654, 0.3904, 0.6223], ["Sr", 0.9357, 0.7072, 0.4057], ["O", 0.5974, 0.6631, 0.5373], ["Sr", 0.681, 0.4682, 0.4505], ["O", 0.0236, 0.6257, 0.9647], ["O", 0.2086, 0.9853, 0.1105], ["Sr", 0.8127, 0.8532, 0.7547], ["O", 0.8845, 0.5849, 0.8016], ["Sr", 0.3898, 0.1283, 0.1422], ["O", 0.1738, 0.4478, 0.0997], ["Sr", 0.0499, 0.8535, 0.9933], ["Sr", 0.3954, 0.6215, 0.4548], ["O", 0.432, 0.454, 0.026], ["Sr", 0.4306, 0.3043, 0.9013], ["O", 0.7953, 0.5805, 0.3361], ["Si", 0.2033, 0.3147, 0.1185], ["O", 0.4223, 0.8101, 0.9978], ["O", 0.251, 0.7437, 0.5371], ["Si", 0.3094, 0.7595, 0.9436], ["O", 0.8319, 0.8519, 0.0206], ["O", 0.3452, 0.6741, 0.8409], ["Sr", 0.6153, 0.847, 0.0034], ["O", 0.3149, 0.3354, 0.7497], ["O", 0.2438, 0.6908, 0.0447], ["O", 0.6631, 0.4705, 0.8907], ["O", 0.0854, 0.2605, 0.1619], ["O", 0.9849, 0.121, 0.3811], ["O", 0.917, 0.8141, 0.2242], ["Sr", 0.7076, 0.5737, 0.7171], ["O", 0.5563, 0.1849, 0.2383], ["O", 0.0031, 0.5126, 0.327], ["O", 0.8284, 0.3655, 0.3286], ["O", 0.2282, 0.8532, 0.8896], ["O", 0.8096, 0.7168, 0.5849], ["Sr", 0.2165, 0.4356, 0.6216], ["Sr", 0.0793, 0.6172, 0.1624], ["Sr", 0.626, 0.6879, 0.2714], ["Sr", 0.8701, 0.9692, 0.4523], ["O", 0.1889, 0.0464, 0.7043], ["Si", 0.8764, 0.485, 0.2817], ["Sr", 0.5971, 0.9902, 0.3355], ["O", 0.1564, 0.7515, 0.3283], ["Si", 0.8235, 0.8854, 0.1559], ["O", 0.2971, 0.1469, 0.4389], ["Si", 0.5359, 0.0704, 0.8476], ["O", 0.8518, 0.0199, 0.1664], ["Si", 0.6918, 0.7655, 0.535], ["Sr", 0.6334, 0.4195, 0.111], ["O", 0.4007, 0.9973, 0.293], ["Sr", 0.5203, 0.6028, 0.9345], ["O", 0.6522, 0.8663, 0.6179], ["Sr", 0.3692, 0.5209, 0.1975], ["O", 0.6489, 0.7359, 0.8312], ["O", 0.862, 0.0439, 0.6471], ["O", 0.6917, 0.8741, 0.1896], ["O", 0.6553, 0.0105, 0.8756], ["Sr", 0.4365, 0.2995, 0.3625], ["O", 0.9291, 0.2957, 0.8358], ["O", 0.0025, 0.7714, 0.8006], ["O", 0.2933, 0.3059, 0.221], ["Sr", 0.7546, 0.1924, 0.2396], ["Sr", 0.9535, 0.4229, 0.6927], ["Si", 0.1794, 0.8146, 0.4456], ["O", 0.725, 0.1086, 0.4361], ["Sr", 0.0104, 0.1327, 0.7584], ["O", 0.1004, 0.5642, 0.7612], ["O", 0.8773, 0.4971, 0.1457], ["Sr", 0.6453, 0.0654, 0.6158]]}, "structure_after_r2scan": {"lattice_angstrom": [[12.02, 0.36, 0.079], [0.36, 12.053, -0.244], [0.079, -0.244, 11.976]], "sites_fractional": [["O", 0.2976, 0.4496, 0.4393], ["Sr", 0.1237, 0.3508, 0.3595], ["Sr", 0.4892, 0.831, 0.6891], ["Sr", 0.0578, 0.0816, 0.1736], ["Sr", 0.8047, 0.0656, 0.993], ["O", 0.0447, 0.8614, 0.4931], ["Sr", 0.3057, 0.8272, 0.1986], ["Sr", 0.1475, 0.851, 0.6915], ["Si", 0.002, 0.6459, 0.8264], ["Sr", 0.7339, 0.3095, 0.8245], ["O", 0.5472, 0.4399, 0.307], ["O", 0.2307, 0.933, 0.418], ["Sr", 0.2739, 0.0363, 0.9216], ["Sr", 0.2246, 0.514, 0.9138], ["O", 0.9986, 0.0557, 0.9618], ["O", 0.7621, 0.2566, 0.0487], ["O", 0.4341, 0.9613, 0.5235], ["O", 0.5744, 0.181, 0.7819], ["Sr", 0.1136, 0.1005, 0.5223], ["O", 0.0705, 0.3177, 0.556], ["Sr", 0.8771, 0.2474, 0.4964], ["Si", 0.3498, 0.9985, 0.4253], ["O", 0.4199, 0.6832, 0.2825], ["O", 0.631, 0.6513, 0.0839], ["O", 0.7351, 0.8179, 0.4143], ["Sr", 0.362, 0.1389, 0.6607], ["O", 0.5, 0.098, 0.9761], ["Sr", 0.9442, 0.33, 0.0318], ["O", 0.4548, 0.005, 0.786], ["Sr", 0.8056, 0.6213, 0.9968], ["O", 0.2621, 0.2443, 0.0072], ["O", 0.761, 0.3925, 0.6224], ["Sr", 0.9245, 0.7015, 0.4072], ["O", 0.5924, 0.6866, 0.5294], ["Sr", 0.6776, 0.4728, 0.4482], ["O", 0.0202, 0.6288, 0.9602], ["O", 0.2255, 0.992, 0.1086], ["Sr", 0.7968, 0.8239, 0.7741], ["O", 0.8761, 0.6107, 0.7977], ["Sr", 0.3947, 0.1117, 0.1574], ["O", 0.1891, 0.4499, 0.1011], ["Sr", 0.0484, 0.8566, 0.9904], ["Sr", 0.3893, 0.6272, 0.457], ["O", 0.448, 0.4524, 0.0266], ["Sr", 0.4304, 0.2974, 0.909], ["O", 0.7823, 0.5807, 0.3315], ["Si", 0.2118, 0.3151, 0.1166], ["O", 0.4064, 0.81, 0.9965], ["O", 0.2377, 0.7491, 0.5297], ["Si", 0.2981, 0.7584, 0.9386], ["O", 0.822, 0.8509, 0.0149], ["O", 0.336, 0.6602, 0.8452], ["Sr", 0.5981, 0.8502, 0.0023], ["O", 0.3232, 0.3334, 0.7485], ["O", 0.2233, 0.7068, 0.0393], ["O", 0.6801, 0.4824, 0.8941], ["O", 0.0924, 0.2727, 0.1588], ["O", 0.9996, 0.1315, 0.3667], ["O", 0.9057, 0.7835, 0.2082], ["Sr", 0.6995, 0.5756, 0.7161], ["O", 0.5498, 0.1591, 0.2667], ["O", 0.9937, 0.5139, 0.3176], ["O", 0.829, 0.3668, 0.3254], ["O", 0.2215, 0.8529, 0.8772], ["O", 0.8048, 0.6977, 0.5842], ["Sr", 0.2207, 0.437, 0.622], ["Sr", 0.0719, 0.6237, 0.161], ["Sr", 0.6199, 0.7016, 0.2716], ["Sr", 0.8908, 0.9773, 0.4001], ["O", 0.1946, 0.0511, 0.7112], ["Si", 0.8688, 0.4836, 0.2763], ["Sr", 0.5986, 0.9868, 0.3595], ["O", 0.1467, 0.7483, 0.3199], ["Si", 0.8174, 0.8733, 0.1536], ["O", 0.3108, 0.1303, 0.4536], ["Si", 0.5524, 0.0687, 0.8515], ["O", 0.8569, 0.001, 0.1842], ["Si", 0.6994, 0.7695, 0.5332], ["Sr", 0.6417, 0.4331, 0.1067], ["O", 0.4067, 0.9728, 0.3032], ["Sr", 0.5155, 0.6067, 0.9341], ["O", 0.6698, 0.8783, 0.6176], ["Sr", 0.3729, 0.5046, 0.2046], ["O", 0.6253, 0.7395, 0.8219], ["O", 0.9053, 0.0923, 0.6311], ["O", 0.6853, 0.8781, 0.1898], ["O", 0.6723, 0.9961, 0.8528], ["Sr", 0.4322, 0.2941, 0.3735], ["O", 0.9323, 0.3161, 0.8365], ["O", 0.0024, 0.7786, 0.8027], ["O", 0.2985, 0.2993, 0.2212], ["Sr", 0.7355, 0.1976, 0.2498], ["Sr", 0.9493, 0.4323, 0.6896], ["Si", 0.1648, 0.8158, 0.4372], ["O", 0.7355, 0.1106, 0.4395], ["Sr", 0.0222, 0.1413, 0.786], ["O", 0.0931, 0.5642, 0.7549], ["O", 0.8642, 0.488, 0.1403], ["Sr", 0.7095, 0.0728, 0.6326]]}, "run_times": ["r²SCAN and HSE06 on the channel in our DFT code, 2 runs (3 to 12 atoms): 8 to 30 s each on 16 vCPUs (AMD EPYC, Intel Xeon).", "melt and quench of the film with PET-MAD, 16 runs (122 atoms): 2,081 to 2,317 s each on 4 vCPUs (AMD EPYC).", "relaxation of the sheet on the film with PET-MAD and D3, 16 runs (158 atoms): 270 to 605 s each on 4 vCPUs (AMD EPYC, Intel Xeon).", "r²SCAN+rVV10 relaxation of the stack in our DFT code, 16 runs (158 atoms): 66 to 121 s each on 16 vCPUs (AMD EPYC, Intel Xeon).", "melt, quench and vibrations of the glass with PET-MAD, on its energy's gradient, 6 runs (99 atoms): 2,998 to 3,094 s each on 4 vCPUs (AMD EPYC).", "r²SCAN relaxation of the glass in our DFT code, 6 runs (99 atoms): 210 to 465 s each on 16 vCPUs (AMD EPYC, Intel Xeon).", "levels of the glass in our DFT code, once with HSE06 and twice with dielectric-dependent PBE0, 6 runs (99 atoms): 215 to 635 s each on 16 vCPUs (AMD EPYC, Intel Xeon)."]}